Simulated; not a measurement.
{"formula": "HfZrTi", "space_group": "P-6m2", "property": "magnetic ground state among collinear orders", "method": {"name": "r²SCAN", "program": "dft", "known_error": "On metals with no moment on V to Ni or in an f shell in our tests, it told rightly whether a magnet has a net moment or is an antiferromagnet in 4 of 7, gave moments to 7 of 18 that have no magnetic order, and made weak magnets' moments several times too large. Its competing phases and elements may have used any of our builds. Put on one zero, their energies agreed within 0.13 meV per atom in nine of ten, but about one magnetic run in fifty ended in another state."}, "notes": ["The moments are spins alone, and a site's is that within a sphere whose radius is about 0.4 of its atom's shortest bond.", "The values with spin–orbit coupling rest on a further run, with no atom moved and the spins started along c. All the others leave it out.", "The polarisation is averaged over about 0.1 eV."], "caution": "Some of these results are doubtful; see the notes after them.", "values": {"magnetic_order": "ferromagnetic", "kind_of_order_is_decided_in_this_method": false, "net_moment_μB_per_formula_unit": 0.15, "magnetisation_T": 0.028, "site_moments_μB": {"Hf": -0.06, "Zr": -0.11, "Ti": 0.34}, "spin_polarisation_at_fermi_level_percent": 5, "with_spin_orbit": {"sizes_of_spin_moments_μB": {"Ti": 0.34}, "net_spin_moment_μB_per_formula_unit": 0.16}, "without_it_on_the_same_k_points": {"sizes_of_spin_moments_μB": {"Ti": 0.35}, "net_spin_moment_μB_per_formula_unit": 0.15}, "list_of_orders": [{"order": "parallel spins", "energy_meV_per_magnetic_atom": 0}, {"order": "no moments", "energy_meV_per_magnetic_atom": 0.5}]}, "structure": {"cell": {"a": 4.864, "c": 3.057}, "sites": [["Hf", "1a", 0, 0, 0], ["Zr", "1d", "1/3", "2/3", 0.5], ["Ti", "1f", "2/3", "1/3", 0.5]], "relaxed_in": "r²SCAN", "starting_structure": "a calculated one from the Open Quantum Materials Database"}, "ground_state": {"method": "r²SCAN", "program": "dft", "energy_above_hull_meV_per_atom": 47}, "notes_on_the_results": {"notes": ["By their coarse meshes of k-points, the list's energies can be several meV off.", "Another structure of this formula, one from OQMD in space group P6_3/mmc, lies 31 meV per atom below the crystal.", "The magnetic order is undecided, since the lowest states are too close to rank with confidence. The values are for one of them. DFT often gives a metal weak moments that the real one lacks, so this one's may not be real.", "This is the lowest state found from five collinear starts. The list's distances and energies, per Ti, are from rougher runs with fewer k-points, on the structure relaxed from parallel spins. With the two compared states relaxed and with the full k-points, the best other state lies 0.6 meV per Ti higher."]}}